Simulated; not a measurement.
{"formula": "DyCo6Ge6", "space_group": "P6/mmm", "property": "relaxed structure and formation energy", "method": {"name": "r²SCAN", "program": "our DFT code", "known_error": "On magnetic metals in our tests, it missed measured formation enthalpies by 0.08 eV per atom and volumes by 2% on average. Its competing phases and elements may have used one too. Put on one zero, their energies agreed within 0.13 meV per atom in nine of ten, but about one magnetic run in fifty ended in another state."}, "notes": ["A learned potential took the relaxation's first steps, and DFT finished it. No distortion of lower symmetry was looked for, except any that an order of spins or orbitals brings, so the crystal may be unstable against one.", "The hull is built from a list of measured and predicted phases of these elements, in the same method. Most of those were relaxed by a learned potential and then loosely by DFT, which in a few left the potential's cell as it was.", "The states at the Fermi level are averaged over about 0.1 eV.", "A label such as Ge1 counts that element's sites, in the structure's order.", "The formation energy is relative to hcp Dy (taken without spin, though weak 5d moments would lower that metal by about 20 meV per atom in r²SCAN with 4f frozen), ferromagnetic fcc Co (lower in r²SCAN than its usual form) and diamond Ge.", "Dy is calculated as trivalent, with its 4f electrons held in the core, so their moment and levels are left out. Its PAW file is pslibrary's, regenerated with an added f projector that was set by agreement with VASP.", "Holding 4f in the core leaves false steps in formation energy from one lanthanide to the next. The energy above the hull mostly cancels these steps. r²SCAN puts the magnetic metals Cr, Fe and Co too low in energy beside many of their compounds, so one that has been made can seem unstable, most of all where that element is among its competing phases. In our tests, the formation energies of CoSb, Co₂P, Zr₂Co, HfCo₂, FeGe, FeSi and Cr₃Si lay about 0.1 to 0.2 eV per atom above measured ones, but those of Pt's alloys with Cr or Fe (CrPt₃, FePt, FePt₃ and Fe₃Pt) lay about as far below. A frozen 4f shell overstates the lanthanides' contraction.", "r²SCAN can give a metal moments that are too large, or that the real one lacks, and can choose the wrong order."], "values": {"formation_energy_eV_per_atom": -0.203, "energy_above_hull_meV_per_atom": 78, "band_gap_eV": 0.0, "states_at_fermi_level_per_eV_per_atom": 0.23, "unenhanced_sommerfeld_coefficient_mJ_per_K2_per_mol_of_atoms": 0.55, "density_g_per_cm3": 9.14, "volume_Å3_per_atom": 13.31, "magnetic_order_without_4f_moments": "antiferromagnetic", "kind_of_order_is_decided_in_this_method": true, "net_moment_without_4f_moments_μB_per_formula_unit": 0.0, "dimensions_of_bonding": 3, "is_polar": false, "nearest_neighbours_Å": {"Ge–Ge": 2.41, "Co–Ge": 2.43, "Dy–Ge": 2.69}, "neighbours": {"Dy": "8 Ge (2 at 2.69 and 6 at 2.93 Å) and 12 Co at 3.20 Å", "Co": "6 Ge (2 at 2.43, 2 at 2.44 and 2 at 2.64 Å), 4 Co at 2.53 Å and 2 Dy at 3.20 Å", "Ge1": "6 Co at 2.44 Å, 3 Dy at 2.93 Å and 3 Ge at 2.93 Å", "Ge2": "6 Co at 2.43 Å", "Ge3": "1 Ge at 2.41 Å, 6 Co at 2.64 Å and 1 Dy at 2.69 Å"}, "lowest_mixture_of_other_formulas": [{"formula": "CoGe", "space_group": "Pnma", "share_of_atoms": 0.615, "formation_energy_eV_per_atom": -0.104, "structure_is_by_analogy": true}, {"formula": "DyCo2Ge2", "space_group": "I4/mmm", "share_of_atoms": 0.385, "formation_energy_eV_per_atom": -0.565, "structure_is_from": "the Materials Project"}], "energy_above_that_mixture_meV_per_atom": 78}, "structure": {"cell": {"a": 5.067, "c": 7.781}, "sites": [["Dy", "1a", 0, 0, 0], ["Co", "6i", 0.5, 0, 0.2511], ["Ge", "2c", "1/3", "2/3", 0], ["Ge", "2d", "1/3", "2/3", 0.5], ["Ge", "2e", 0, 0, 0.3454]], "relaxed_in": "r²SCAN", "before_relaxation": {"source": "a calculated one from the Materials Project", "space_group": "P6/mmm", "cell": {"a": 5.088, "c": 7.877}, "sites": [["Dy", "1a", 0, 0, 0], ["Co", "6i", 0.5, 0, 0.2506], ["Ge", "2c", "1/3", "2/3", 0], ["Ge", "2d", "1/3", "2/3", 0.5], ["Ge", "2e", 0, 0, 0.3448]]}}, "notes_on_the_results": {"notes": ["Another structure of this formula, one built by analogy with a form of DyFe₆Ge₆, in space group Cmc2_1, lies 5 meV per atom below the crystal. That structure has a formation energy of −0.208 eV per atom and 13.3 Å³ per atom, and is listed with 26 atoms in its primitive cell. On its own mesh of k-points, that structure's gap is zero in r²SCAN.", "The relaxed crystal is itself among the listed phases, one from the Materials Project, and the Materials Project or the COD lists a sample in its space group."]}, "run_times": {"relaxation_and_ground_state": ["The learned potential PET-OMat, first guess at the structure, which DFT may not use (13 atoms): 7 s on 4 vCPUs (AMD EPYC).", "Our DFT code, r²SCAN single point, 9 runs (13 atoms): from 12 s (245 k-points, light settings) to 29 s (245 k-points, spin-polarised, light settings) on 4 vCPUs (AMD EPYC), summing to 3.3 min.", "Our DFT code, r²SCAN single point, 15 runs (spin-polarised): from 12 s (13 atoms, 245 k-points, light settings) to 84 s (26 atoms, 144 k-points, light settings) on 16 vCPUs, summing to 9.3 min.", "Our DFT code, r²SCAN relaxation, 8 runs: from 10 s (13 atoms, 320 k-points, 6 steps) to 2.0 min (26 atoms, 192 k-points, spin-polarised, 7 steps) on 16 vCPUs (AMD EPYC), summing to 7.2 min.", "Our DFT code, r²SCAN single point, 2 runs (13 atoms, 245 k-points, spin-polarised, light settings): 62 s to 1.8 min each on 16 vCPUs (AMD EPYC).", "Our DFT code, r²SCAN single point with band energies (13 atoms, 600 k-points, bands at 219 k-points, spin-polarised): 86 s on 16 vCPUs (AMD EPYC).", "Together these used 5.8 vCPU-hours."]}}